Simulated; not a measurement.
{"formula": "Sc12AgAl3", "space_group": "P4/mmm", "property": "electric field gradients and quadrupole couplings", "method": {"name": "r²SCAN", "program": "dft", "known_error": "In our tests on 74 crystals, none a known magnet or with a U, 83 quadrupole couplings lay typically 10% from the measured ones, but small ones can be far off, and in four salts with nearly degenerate d orbitals Fe's Mössbauer splittings were mostly 1.6 to 3 times too large."}, "notes": ["The gradients are for atoms at rest. Vzz is the tensor's principal value of largest size. A coupling is the size of eQVzz/h, for the isotope's tabulated quadrupole moment Q (Stone, IAEA, INDC(NDS)-0833, 2021). A site's number counts its element's sites in the structure's order.", "The gradients are those of the magnetic state, whose order, uneven filling of the orbitals or slight distortion can give a site a gradient or an asymmetry that the structure's symmetry forbids. Where it makes a site's atoms differ, the largest is given. An NQR line leaves out the hyperfine field of that order, which would split it.", "The remaining notes are on the crystal's structure and ground state.", "r²SCAN can give a metal moments that are too large, or that the real one lacks, and can choose the wrong order."], "caution": "Some of these results are doubtful; see the notes after them.", "values": {"sites": {"Sc1": {"Vzz_1e21_V_per_m2": 0.08, "asymmetry": 0.0, "isotope": "45Sc", "quadrupole_coupling_size_MHz": 0.411, "highest_NQR_line_MHz": 0.088}, "Sc2": {"Vzz_1e21_V_per_m2": -0.86, "asymmetry": 0.0, "isotope": "45Sc", "quadrupole_coupling_size_MHz": 4.59, "highest_NQR_line_MHz": 0.983}, "Sc3": {"Vzz_1e21_V_per_m2": -0.52, "asymmetry": 0.0, "isotope": "45Sc", "quadrupole_coupling_size_MHz": 2.79, "highest_NQR_line_MHz": 0.598}, "Sc4": {"Vzz_1e21_V_per_m2": -0.56, "asymmetry": 0.25, "isotope": "45Sc", "quadrupole_coupling_size_MHz": 2.97, "highest_NQR_line_MHz": 0.633}, "Sc5": {"Vzz_1e21_V_per_m2": -0.57, "asymmetry": 0.63, "isotope": "45Sc", "quadrupole_coupling_size_MHz": 3.01, "highest_NQR_line_MHz": 0.619}, "Ag": {"Vzz_1e21_V_per_m2": -1.57, "asymmetry": 0.0}, "Al1": {"Vzz_1e21_V_per_m2": -0.01}, "Al2": {"Vzz_1e21_V_per_m2": -0.06, "asymmetry": 0.0, "Vzz_axis": "along c", "isotope": "27Al", "quadrupole_coupling_size_MHz": 0.209, "highest_NQR_line_MHz": 0.063}}}, "structure": {"cell": {"a": 4.429, "c": 17.876}, "sites": [["Sc", "1a", 0, 0, 0], ["Sc", "1b", 0, 0, 0.5], ["Sc", "2g", 0, 0, 0.2501], ["Sc", "4i", 0, 0.5, 0.1272], ["Sc", "4i", 0, 0.5, 0.3757], ["Ag", "1c", 0.5, 0.5, 0], ["Al", "1d", 0.5, 0.5, 0.5], ["Al", "2h", 0.5, 0.5, 0.2503]], "relaxed_in": "r²SCAN", "starting_structure": "a calculated one from the Alexandria database"}, "ground_state": {"method": "r²SCAN", "program": "dft", "energy_above_hull_meV_per_atom": 56, "magnetic_order": "ferromagnetic"}, "notes_on_the_results": {"notes": ["By Löwdin's projections, Al1's p orbital along the axis of Vzz holds 0.98 electrons, and the two across it 0.97 each on average; Al2's p orbital along the axis of Vzz holds 1.00 electrons, and the two across it 0.98 each on average. These counts move charge from anions to cations, so they compare only between sites with like neighbours, and to about 0.03 electron. In our tests an imbalance of under 0.2 electron followed the gradient poorly.", "At Sc1, Sc2, Sc3, Sc4, Sc5 and Ag, a coarser mesh of k-points may change the gradient by up to a quarter, or by 0.04 × 10²¹ V/m² where it is small.", "At Al1 the asymmetry comes out as 0.00, with Vzz along c, and 27Al's coupling and highest NQR line as 0.045 and 0.014 MHz. Only Vzz is given as a value, and it shows only that the gradient is near zero, since in a metal so small a one may be mostly the k-mesh's noise."]}, "run_times": {"this_property": ["r²SCAN single point with electric field gradients, 2 runs (16 atoms, spin-polarised): 38 s (256 k-points) and 62 s (588 k-points) on 16 vCPUs (AMD EPYC).", "r²SCAN single point (16 atoms, 676 k-points, spin-polarised): 92 s on 16 vCPUs (AMD EPYC).", "Together these used 51 vCPU-minutes."]}}